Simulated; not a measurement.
{"material": "amorphous Si₀.₆Hf₀.₄O₁.₄₅N₀.₃₆ on GaN", "family": "amorphous insulators on GaN and silicon carbide", "design": {"channel": "GaN", "host": "Si", "guest": "Hf", "share": 0.4, "nitrogen": 0.2}, "what": "one periodic stack of amorphous Si₀.₆Hf₀.₄O₁.₄₅N₀.₃₆ and GaN(0001), with two interfaces", "formula": "Ga120Hf16H18N136O65Si24", "method": "Quenched from the melt with the learned potential PET-MAD, and partly relaxed in r²SCAN with the channel's inner planes held. The barriers use this stack's line-up, HSE06 edges for the channel, and dielectric-dependent PBE0 edges for the vibrating glass. The channel is two mirrored halves, whose backs are capped with hydrogen and face each other across a gap.", "check_against_measurements": {"summary": "Barriers for holes were compared with 18 photoemission values from three groups, mostly of simple oxides on GaN. A change of insulator within one group's values was 0.63 eV off, against 1.03 eV for predicting no change, but among the metal oxides alone it was hardly better than predicting no change. Barriers for electrons failed the same check (1.6 eV off, no better than no change), and oxynitrides, the interface's own dipole and the other properties are unchecked.", "properties": {"barrier for holes": {"bar": "missed, with an error in a change of 0.63 eV, where 0.5 was allowed and predicting no change gives 1.03", "least_change_taken_as_resolved": "0.65 eV"}}, "failed": {"barrier for electrons": "an error in a change of 1.63 eV, against a bar of 0.50 and 1.60 for predicting no change"}}, "known_limit": "Against 12 measured cases on GaN and SiC, ten of this method's conduction edges were within about 0.8 eV, as often high as low. MgO's was about 3 eV too low, and that of an oxide of Al and Ti 1.5 eV too high. So a change in the barrier for electrons between insulators was no better than predicting none.", "caveats": ["By our own rule, a cell is partly crystallised if its cations' strongest Bragg peak is over half a perfect crystal's. Glassy ones have 0.15 to 0.4 of it, and some lie between.", "The hybrid's gaps of these glasses can miss those of real films by about 2 eV either way. Silica's is 9.9 eV against a measured 8.9 (Afanas'ev and Stesmans, 2000), and MgO's barriers on GaN are 2.3 eV for holes and 0.1 for electrons, against a measured 1.2 and 2.8 (Supardan and colleagues, 2019)."], "against_photoemission": "This very pair wasn't compared. In the check's SiO₂ on GaN, the barrier for holes is within 0.1 eV of the median of 2 series of measurements (whose values span 1.2 eV). Nitrogen moves the valence edge, and this design may miss by another amount.", "quench_ps": 13.8, "partly_crystallised": false, "strongest_bragg_peak_of_the_cations": 0.177, "barriers_ev": {"electrons": 2.8, "holes": 0.348}, "r2scan_gap_at_one_k_point_ev": 0.51, "largest_force_left_ev_angstrom": 0.081, "structure_from_learned_potential": {"lattice_angstrom": [[9.567, 5.524, 0.0], [-9.567, 5.524, 0.0], [0.0, 0.0, 45.575]], "sites_fractional": [["Ga", 0.0052, 0.5086, 0.6173], ["Ga", 0.168, 0.8381, 0.6099], ["Ga", 0.9991, 0.0126, 0.6151], ["Ga", 0.1677, 0.3447, 0.6179], ["Ga", 0.332, 0.6705, 0.6149], ["Ga", 0.3364, 0.174, 0.6082], ["Ga", 0.5058, 0.514, 0.6151], ["Ga", 0.6704, 0.8388, 0.6125], ["Ga", 0.5019, 0.0056, 0.6153], ["Ga", 0.6685, 0.3385, 0.6154], ["Ga", 0.8359, 0.6757, 0.6167], ["Ga", 0.834, 0.1675, 0.6168], ["N", 0.1672, 0.6665, 0.5992], ["N", 0.3399, 0.0098, 0.5996], ["N", 0.1705, 0.1776, 0.6026], ["N", 0.3364, 0.5066, 0.6015], ["N", 0.5004, 0.8371, 0.6026], ["N", 0.5028, 0.3437, 0.6017], ["N", 0.6735, 0.6745, 0.5999], ["N", 0.829, 0.0034, 0.5989], ["N", 0.6683, 0.1704, 0.6018], ["N", 0.8369, 0.5082, 0.6036], ["N", 0.9991, 0.8438, 0.6018], ["N", 0.9976, 0.337, 0.6032], ["Ga", 0.1664, 0.6646, 0.5574], ["Ga", 0.3349, 0.0005, 0.5568], ["Ga", 0.1654, 0.1683, 0.5582], ["Ga", 0.3335, 0.5006, 0.5588], ["Ga", 0.4996, 0.8333, 0.5585], ["Ga", 0.5023, 0.3366, 0.5579], ["Ga", 0.6681, 0.6677, 0.5578], ["Ga", 0.8324, 0.0008, 0.5573], ["Ga", 0.6677, 0.1668, 0.5588], ["Ga", 0.835, 0.5017, 0.5594], ["Ga", 0.998, 0.8342, 0.5585], ["Ga", 0.9992, 0.3336, 0.5596], ["N", 0.0, 0.5, 0.5446], ["N", 0.1667, 0.8333, 0.5446], ["N", 0.0, 0.0, 0.5446], ["N", 0.1667, 0.3333, 0.5446], ["N", 0.3333, 0.6667, 0.5446], ["N", 0.3333, 0.1667, 0.5446], ["N", 0.5, 0.5, 0.5446], ["N", 0.6667, 0.8333, 0.5446], ["N", 0.5, 0.0, 0.5446], ["N", 0.6667, 0.3333, 0.5446], ["N", 0.8333, 0.6667, 0.5446], ["N", 0.8333, 0.1667, 0.5446], ["Ga", 0.0, 0.5, 0.5017], ["Ga", 0.1667, 0.8333, 0.5017], ["Ga", 0.0, 0.0, 0.5017], ["Ga", 0.1667, 0.3333, 0.5017], ["Ga", 0.3333, 0.6667, 0.5017], ["Ga", 0.3333, 0.1667, 0.5017], ["Ga", 0.5, 0.5, 0.5017], ["Ga", 0.6667, 0.8333, 0.5017], ["Ga", 0.5, 0.0, 0.5017], ["Ga", 0.6667, 0.3333, 0.5017], ["Ga", 0.8333, 0.6667, 0.5017], ["Ga", 0.8333, 0.1667, 0.5017], ["N", 0.1667, 0.6667, 0.4876], ["N", 0.3333, 1.0, 0.4876], ["N", 0.1667, 0.1667, 0.4876], ["N", 0.3333, 0.5, 0.4876], ["N", 0.5, 0.8333, 0.4876], ["N", 0.5, 0.3333, 0.4876], ["N", 0.6667, 0.6667, 0.4876], ["N", 0.8333, 1.0, 0.4876], ["N", 0.6667, 0.1667, 0.4876], ["N", 0.8333, 0.5, 0.4876], ["N", 0.0, 0.8333, 0.4876], ["N", 1.0, 0.3333, 0.4876], ["Ga", 0.1667, 0.6667, 0.4447], ["Ga", 0.3333, 1.0, 0.4447], ["Ga", 0.1667, 0.1667, 0.4447], ["Ga", 0.3333, 0.5, 0.4447], ["Ga", 0.5, 0.8333, 0.4447], ["Ga", 0.5, 0.3333, 0.4447], ["Ga", 0.6667, 0.6667, 0.4447], ["Ga", 0.8333, 1.0, 0.4447], ["Ga", 0.6667, 0.1667, 0.4447], ["Ga", 0.8333, 0.5, 0.4447], ["Ga", 0.0, 0.8333, 0.4447], ["Ga", 1.0, 0.3333, 0.4447], ["N", 0.0, 0.5, 0.4306], ["N", 0.1667, 0.8333, 0.4306], ["N", 0.0, 0.0, 0.4306], ["N", 0.1667, 0.3333, 0.4306], ["N", 0.3333, 0.6667, 0.4306], ["N", 0.3333, 0.1667, 0.4306], ["N", 0.5, 0.5, 0.4306], ["N", 0.6667, 0.8333, 0.4306], ["N", 0.5, 0.0, 0.4306], ["N", 0.6667, 0.3333, 0.4306], ["N", 0.8333, 0.6667, 0.4306], ["N", 0.8333, 0.1667, 0.4306], ["Ga", 0.0, 0.5, 0.3877], ["Ga", 0.1667, 0.8333, 0.3877], ["Ga", 0.0, 0.0, 0.3877], ["Ga", 0.1667, 0.3333, 0.3877], ["Ga", 0.3333, 0.6667, 0.3877], ["Ga", 0.3333, 0.1667, 0.3877], ["Ga", 0.5, 0.5, 0.3877], ["Ga", 0.6667, 0.8333, 0.3877], ["Ga", 0.5, 0.0, 0.3877], ["Ga", 0.6667, 0.3333, 0.3877], ["Ga", 0.8333, 0.6667, 0.3877], ["Ga", 0.8333, 0.1667, 0.3877], ["N", 0.1667, 0.6667, 0.3736], ["N", 0.3333, 1.0, 0.3736], ["N", 0.1667, 0.1667, 0.3736], ["N", 0.3333, 0.5, 0.3736], ["N", 0.5, 0.8333, 0.3736], ["N", 0.5, 0.3333, 0.3736], ["N", 0.6667, 0.6667, 0.3736], ["N", 0.8333, 1.0, 0.3736], ["N", 0.6667, 0.1667, 0.3736], ["N", 0.8333, 0.5, 0.3736], ["N", 0.0, 0.8333, 0.3736], ["N", 1.0, 0.3333, 0.3736], ["H", 0.3333, 1.0, 0.3513], ["H", 0.1667, 0.1667, 0.3513], ["H", 0.3333, 0.5, 0.3513], ["H", 0.5, 0.8333, 0.3513], ["H", 0.6667, 0.6667, 0.3513], ["H", 0.6667, 0.1667, 0.3513], ["H", 0.8333, 0.5, 0.3513], ["H", 0.0, 0.8333, 0.3513], ["H", 1.0, 0.3333, 0.3513], ["Ga", 0.9975, 0.4957, 0.0003], ["Ga", 0.1704, 0.8299, 0.0001], ["Ga", 0.9947, 0.9907, 0.9977], ["Ga", 0.1565, 0.3181, 0.998], ["Ga", 0.3291, 0.6581, 0.0016], ["Ga", 0.3176, 0.1461, 0.9987], ["Ga", 0.4979, 0.4937, 0.9997], ["Ga", 0.6657, 0.8292, 0.0051], ["Ga", 0.5003, 0.9991, 0.9996], ["Ga", 0.6645, 0.3303, 0.9992], ["Ga", 0.8349, 0.6626, 0.9994], ["Ga", 0.8298, 0.1621, 0.9983], ["N", 0.1649, 0.6591, 0.0152], ["N", 0.3351, 0.9936, 0.015], ["N", 0.1599, 0.1562, 0.0141], ["N", 0.3283, 0.489, 0.0123], ["N", 0.495, 0.8286, 0.0139], ["N", 0.4898, 0.3212, 0.0118], ["N", 0.6649, 0.6577, 0.0153], ["N", 0.8322, 0.9985, 0.0151], ["N", 0.6661, 0.1653, 0.0138], ["N", 0.832, 0.4967, 0.0142], ["N", 0.001, 0.8285, 0.0131], ["N", 0.9973, 0.3295, 0.0136], ["Ga", 0.166, 0.6657, 0.0574], ["Ga", 0.3338, 0.9995, 0.0572], ["Ga", 0.1658, 0.1651, 0.0564], ["Ga", 0.3323, 0.4975, 0.0564], ["Ga", 0.4987, 0.8334, 0.0573], ["Ga", 0.4983, 0.3309, 0.0559], ["Ga", 0.6668, 0.6645, 0.0576], ["Ga", 0.835, 0.0016, 0.0572], ["Ga", 0.6674, 0.1668, 0.0565], ["Ga", 0.8336, 0.4999, 0.0569], ["Ga", 0.0002, 0.8334, 0.0563], ["Ga", 0.9998, 0.3329, 0.0563], ["N", 0.0, 0.5, 0.071], ["N", 0.1667, 0.8333, 0.071], ["N", 0.0, 0.0, 0.071], ["N", 0.1667, 0.3333, 0.071], ["N", 0.3333, 0.6667, 0.071], ["N", 0.3333, 0.1667, 0.071], ["N", 0.5, 0.5, 0.071], ["N", 0.6667, 0.8333, 0.071], ["N", 0.5, 0.0, 0.071], ["N", 0.6667, 0.3333, 0.071], ["N", 0.8333, 0.6667, 0.071], ["N", 0.8333, 0.1667, 0.071], ["Ga", 0.0, 0.5, 0.114], ["Ga", 0.1667, 0.8333, 0.114], ["Ga", 0.0, 0.0, 0.114], ["Ga", 0.1667, 0.3333, 0.114], ["Ga", 0.3333, 0.6667, 0.114], ["Ga", 0.3333, 0.1667, 0.114], ["Ga", 0.5, 0.5, 0.114], ["Ga", 0.6667, 0.8333, 0.114], ["Ga", 0.5, 0.0, 0.114], ["Ga", 0.6667, 0.3333, 0.114], ["Ga", 0.8333, 0.6667, 0.114], ["Ga", 0.8333, 0.1667, 0.114], ["N", 0.1667, 0.6667, 0.128], ["N", 0.3333, 1.0, 0.128], ["N", 0.1667, 0.1667, 0.128], ["N", 0.3333, 0.5, 0.128], ["N", 0.5, 0.8333, 0.128], ["N", 0.5, 0.3333, 0.128], ["N", 0.6667, 0.6667, 0.128], ["N", 0.8333, 1.0, 0.128], ["N", 0.6667, 0.1667, 0.128], ["N", 0.8333, 0.5, 0.128], ["N", 0.0, 0.8333, 0.128], ["N", 1.0, 0.3333, 0.128], ["Ga", 0.1667, 0.6667, 0.171], ["Ga", 0.3333, 1.0, 0.171], ["Ga", 0.1667, 0.1667, 0.171], ["Ga", 0.3333, 0.5, 0.171], ["Ga", 0.5, 0.8333, 0.171], ["Ga", 0.5, 0.3333, 0.171], ["Ga", 0.6667, 0.6667, 0.171], ["Ga", 0.8333, 1.0, 0.171], ["Ga", 0.6667, 0.1667, 0.171], ["Ga", 0.8333, 0.5, 0.171], ["Ga", 0.0, 0.8333, 0.171], ["Ga", 1.0, 0.3333, 0.171], ["N", 0.0, 0.5, 0.185], ["N", 0.1667, 0.8333, 0.185], ["N", 0.0, 0.0, 0.185], ["N", 0.1667, 0.3333, 0.185], ["N", 0.3333, 0.6667, 0.185], ["N", 0.3333, 0.1667, 0.185], ["N", 0.5, 0.5, 0.185], ["N", 0.6667, 0.8333, 0.185], ["N", 0.5, 0.0, 0.185], ["N", 0.6667, 0.3333, 0.185], ["N", 0.8333, 0.6667, 0.185], ["N", 0.8333, 0.1667, 0.185], ["Ga", 0.0, 0.5, 0.2279], ["Ga", 0.1667, 0.8333, 0.2279], ["Ga", 0.0, 0.0, 0.2279], ["Ga", 0.1667, 0.3333, 0.2279], ["Ga", 0.3333, 0.6667, 0.2279], ["Ga", 0.3333, 0.1667, 0.2279], ["Ga", 0.5, 0.5, 0.2279], ["Ga", 0.6667, 0.8333, 0.2279], ["Ga", 0.5, 0.0, 0.2279], ["Ga", 0.6667, 0.3333, 0.2279], ["Ga", 0.8333, 0.6667, 0.2279], ["Ga", 0.8333, 0.1667, 0.2279], ["N", 0.1667, 0.6667, 0.242], ["N", 0.3333, 1.0, 0.242], ["N", 0.1667, 0.1667, 0.242], ["N", 0.3333, 0.5, 0.242], ["N", 0.5, 0.8333, 0.242], ["N", 0.5, 0.3333, 0.242], ["N", 0.6667, 0.6667, 0.242], ["N", 0.8333, 1.0, 0.242], ["N", 0.6667, 0.1667, 0.242], ["N", 0.8333, 0.5, 0.242], ["N", 0.0, 0.8333, 0.242], ["N", 1.0, 0.3333, 0.242], ["H", 0.3333, 1.0, 0.2644], ["H", 0.1667, 0.1667, 0.2644], ["H", 0.3333, 0.5, 0.2644], ["H", 0.5, 0.8333, 0.2644], ["H", 0.6667, 0.6667, 0.2644], ["H", 0.6667, 0.1667, 0.2644], ["H", 0.8333, 0.5, 0.2644], ["H", 0.0, 0.8333, 0.2644], ["H", 1.0, 0.3333, 0.2644], ["Si", 0.0456, 0.1969, 0.8799], ["Si", 0.4572, 0.8146, 0.7758], ["Hf", 0.045, 0.443, 0.8058], ["O", 0.6768, 0.5021, 0.9109], ["O", 0.2412, 0.1193, 0.9122], ["Hf", 0.5796, 0.5727, 0.7401], ["Si", 0.3291, 0.1552, 0.7936], ["O", 0.8622, 0.39, 0.902], ["Hf", 0.6033, 0.1747, 0.6847], ["N", 0.1417, 0.6483, 0.9112], ["O", 0.8261, 0.6951, 0.6589], ["O", 0.0124, 0.8823, 0.7211], ["O", 0.9088, 0.1665, 0.86], ["N", 0.3362, 0.1117, 0.7566], ["Si", 0.8746, 0.6917, 0.849], ["O", 0.0198, 0.525, 0.9587], ["O", 0.7224, 0.8635, 0.6558], ["N", 0.1695, 0.5276, 0.7084], ["O", 0.3863, 0.5458, 0.7499], ["O", 0.2237, 0.4699, 0.8201], ["O", 0.5209, 0.0349, 0.9595], ["Si", 0.7992, 0.8145, 0.9469], ["O", 0.858, 0.6564, 0.8135], ["O", 0.604, 0.8477, 0.759], ["O", 0.6353, 0.3052, 0.654], ["O", 0.4468, 0.9526, 0.7795], ["O", 0.8593, 0.2298, 0.7434], ["O", 0.2881, 0.7262, 0.86], ["O", 0.5924, 0.1162, 0.9071], ["O", 0.0362, 0.777, 0.7694], ["O", 0.0342, 0.4521, 0.8528], ["Si", 0.0501, 0.0297, 0.7031], ["Si", 0.1774, 0.5301, 0.6719], ["O", 0.0389, 0.5296, 0.6578], ["Si", 0.2588, 0.5712, 0.741], ["O", 0.3558, 0.315, 0.7926], ["Si", 0.284, 0.1446, 0.8775], ["Si", 0.9736, 0.6492, 0.7931], ["O", 0.5473, 0.5833, 0.6524], ["Hf", 0.1852, 0.8061, 0.8775], ["O", 0.4678, 0.3751, 0.7272], ["Si", 0.1788, 0.6492, 0.9471], ["O", 0.4283, 0.5695, 0.898], ["O", 0.6427, 0.6953, 0.7033], ["O", 0.4568, 0.7243, 0.8028], ["Hf", 0.6354, 0.1723, 0.8154], ["N", 0.1235, 0.4794, 0.7632], ["Hf", 0.5476, 0.503, 0.8783], ["N", 0.601, 0.0581, 0.7255], ["N", 0.1338, 0.1292, 0.8607], ["O", 0.4884, 0.8466, 0.9175], ["Hf", 0.9757, 0.4566, 0.735], ["O", 0.442, 0.5322, 0.8445], ["O", 0.4224, 0.1443, 0.703], ["Hf", 0.7409, 0.2488, 0.9335], ["Hf", 0.9464, 0.6192, 0.9194], ["Hf", 0.5095, 0.6961, 0.9325], ["N", 0.8941, 0.0316, 0.7022], ["Hf", 0.7171, 0.8409, 0.7994], ["O", 0.1928, 0.7894, 0.962], ["Si", 0.9715, 0.1352, 0.946], ["O", 0.6593, 0.8035, 0.9652], ["O", 0.9057, 0.5023, 0.7736], ["N", 0.9032, 0.9718, 0.8229], ["O", 0.3368, 0.7442, 0.7489], ["O", 0.1609, 0.3574, 0.8855], ["Hf", 0.7785, 0.0149, 0.7397], ["Si", 0.0625, 0.0028, 0.8344], ["Si", 0.6825, 0.6986, 0.6697], ["O", 0.2285, 0.037, 0.9649], ["O", 0.8526, 0.9351, 0.7661], ["Si", 0.7013, 0.2169, 0.7428], ["O", 0.7093, 0.768, 0.9163], ["Si", 0.6651, 0.5034, 0.9466], ["N", 0.9322, 0.6099, 0.8719], ["O", 0.0762, 0.9755, 0.6719], ["O", 0.6661, 0.2449, 0.7749], ["Si", 0.353, 0.2102, 0.7267], ["O", 0.7351, 0.3288, 0.7159], ["N", 0.9394, 0.9694, 0.9568], ["O", 0.0921, 0.6469, 0.8119], ["O", 0.7647, 0.3354, 0.8434], ["O", 0.1181, 0.2577, 0.9597], ["N", 0.8399, 0.1673, 0.9566], ["O", 0.7183, 0.6568, 0.8563], ["O", 0.7568, 0.1223, 0.6603], ["Si", 0.8605, 0.1002, 0.8273], ["O", 0.9832, 0.6409, 0.7177], ["Si", 0.9449, 0.7364, 0.7401], ["O", 0.4519, 0.1569, 0.8138], ["Hf", 0.3846, 0.9695, 0.7379], ["O", 0.0239, 0.847, 0.8494], ["N", 0.8168, 0.6657, 0.9561], ["Si", 0.2022, 0.9801, 0.9318], ["O", 0.924, 0.2366, 0.8053], ["O", 0.3151, 0.6356, 0.9586], ["N", 0.6877, 0.0126, 0.8154], ["O", 0.3192, 0.9402, 0.9173], ["O", 0.9656, 0.1079, 0.6454], ["Hf", 0.4086, 0.5097, 0.802], ["Si", 0.3218, 0.8438, 0.6684], ["O", 0.4724, 0.9803, 0.6572], ["Si", 0.8354, 0.0332, 0.6683], ["N", 0.1871, 0.8254, 0.6484], ["Hf", 0.2615, 0.5351, 0.864], ["O", 0.1922, 0.1655, 0.7147], ["O", 0.1753, 0.0448, 0.8074], ["O", 0.7828, 0.6467, 0.7436], ["O", 0.6075, 0.6214, 0.7845], ["N", 0.264, 0.8507, 0.7018], ["O", 0.3215, 0.6894, 0.6587], ["O", 0.0624, 0.8427, 0.9159], ["N", 0.6822, 0.3672, 0.9582], ["O", 0.5263, 0.5127, 0.9573], ["Hf", 0.066, 0.7905, 0.6827], ["O", 0.2911, 0.0102, 0.8649], ["Si", 0.4796, 0.9831, 0.9259], ["Si", 0.8916, 0.4348, 0.8668], ["O", 0.9728, 0.1274, 0.9106], ["O", 0.1977, 0.4123, 0.6555], ["O", 0.4248, 0.2973, 0.8734]]}, "structure_after_r2scan": {"lattice_angstrom": [[9.567, 5.524, 0.0], [-9.567, 5.524, 0.0], [0.0, 0.0, 45.575]], "sites_fractional": [["Ga", 0.007, 0.5069, 0.6177], ["Ga", 0.1686, 0.8364, 0.611], ["Ga", 0.0013, 0.0122, 0.615], ["Ga", 0.1685, 0.3422, 0.6186], ["Ga", 0.3331, 0.6694, 0.6156], ["Ga", 0.3382, 0.1735, 0.6089], ["Ga", 0.5068, 0.514, 0.616], ["Ga", 0.672, 0.8387, 0.6134], ["Ga", 0.503, 0.0046, 0.616], ["Ga", 0.6697, 0.338, 0.6161], ["Ga", 0.8371, 0.6751, 0.6174], ["Ga", 0.8345, 0.1669, 0.6175], ["N", 0.1689, 0.6655, 0.5993], ["N", 0.3407, 0.0086, 0.6], ["N", 0.1724, 0.1771, 0.6022], ["N", 0.3376, 0.506, 0.6018], ["N", 0.5016, 0.8362, 0.6027], ["N", 0.5042, 0.3439, 0.602], ["N", 0.675, 0.6747, 0.6003], ["N", 0.8304, 0.0033, 0.5992], ["N", 0.6687, 0.1695, 0.602], ["N", 0.8386, 0.5078, 0.6038], ["N", 0.0005, 0.843, 0.602], ["N", 0.9989, 0.3351, 0.6032], ["Ga", 0.1666, 0.6645, 0.5578], ["Ga", 0.335, 0.0004, 0.5573], ["Ga", 0.1659, 0.1686, 0.5583], ["Ga", 0.3336, 0.5007, 0.5592], ["Ga", 0.4998, 0.8331, 0.5589], ["Ga", 0.5025, 0.3368, 0.5583], ["Ga", 0.6683, 0.6679, 0.5582], ["Ga", 0.8323, 0.0008, 0.5577], ["Ga", 0.6677, 0.1667, 0.5592], ["Ga", 0.8353, 0.5019, 0.5598], ["Ga", 0.9982, 0.8341, 0.5588], ["Ga", 0.9994, 0.3333, 0.5599], ["N", 0.0, 0.5, 0.5446], ["N", 0.1667, 0.8333, 0.5446], ["N", 0.0, 0.0, 0.5446], ["N", 0.1667, 0.3333, 0.5446], ["N", 0.3333, 0.6667, 0.5446], ["N", 0.3333, 0.1667, 0.5446], ["N", 0.5, 0.5, 0.5446], ["N", 0.6667, 0.8333, 0.5446], ["N", 0.5, 0.0, 0.5446], ["N", 0.6667, 0.3333, 0.5446], ["N", 0.8333, 0.6667, 0.5446], ["N", 0.8333, 0.1667, 0.5446], ["Ga", 0.0, 0.5, 0.5017], ["Ga", 0.1667, 0.8333, 0.5017], ["Ga", 0.0, 0.0, 0.5017], ["Ga", 0.1667, 0.3333, 0.5017], ["Ga", 0.3333, 0.6667, 0.5017], ["Ga", 0.3333, 0.1667, 0.5017], ["Ga", 0.5, 0.5, 0.5017], ["Ga", 0.6667, 0.8333, 0.5017], ["Ga", 0.5, 0.0, 0.5017], ["Ga", 0.6667, 0.3333, 0.5017], ["Ga", 0.8333, 0.6667, 0.5017], ["Ga", 0.8333, 0.1667, 0.5017], ["N", 0.1667, 0.6667, 0.4876], ["N", 0.3333, 1.0, 0.4876], ["N", 0.1667, 0.1667, 0.4876], ["N", 0.3333, 0.5, 0.4876], ["N", 0.5, 0.8333, 0.4876], ["N", 0.5, 0.3333, 0.4876], ["N", 0.6667, 0.6667, 0.4876], ["N", 0.8333, 1.0, 0.4876], ["N", 0.6667, 0.1667, 0.4876], ["N", 0.8333, 0.5, 0.4876], ["N", 0.0, 0.8333, 0.4876], ["N", 1.0, 0.3333, 0.4876], ["Ga", 0.1667, 0.6667, 0.4447], ["Ga", 0.3333, 1.0, 0.4447], ["Ga", 0.1667, 0.1667, 0.4447], ["Ga", 0.3333, 0.5, 0.4447], ["Ga", 0.5, 0.8333, 0.4447], ["Ga", 0.5, 0.3333, 0.4447], ["Ga", 0.6667, 0.6667, 0.4447], ["Ga", 0.8333, 1.0, 0.4447], ["Ga", 0.6667, 0.1667, 0.4447], ["Ga", 0.8333, 0.5, 0.4447], ["Ga", 0.0, 0.8333, 0.4447], ["Ga", 1.0, 0.3333, 0.4447], ["N", 0.0, 0.5, 0.4306], ["N", 0.1667, 0.8333, 0.4306], ["N", 0.0, 0.0, 0.4306], ["N", 0.1667, 0.3333, 0.4306], ["N", 0.3333, 0.6667, 0.4306], ["N", 0.3333, 0.1667, 0.4306], ["N", 0.5, 0.5, 0.4306], ["N", 0.6667, 0.8333, 0.4306], ["N", 0.5, 0.0, 0.4306], ["N", 0.6667, 0.3333, 0.4306], ["N", 0.8333, 0.6667, 0.4306], ["N", 0.8333, 0.1667, 0.4306], ["Ga", 0.0, 0.5, 0.3877], ["Ga", 0.1667, 0.8333, 0.3877], ["Ga", 0.0, 0.0, 0.3877], ["Ga", 0.1667, 0.3333, 0.3877], ["Ga", 0.3333, 0.6667, 0.3877], ["Ga", 0.3333, 0.1667, 0.3877], ["Ga", 0.5, 0.5, 0.3877], ["Ga", 0.6667, 0.8333, 0.3877], ["Ga", 0.5, 0.0, 0.3877], ["Ga", 0.6667, 0.3333, 0.3877], ["Ga", 0.8333, 0.6667, 0.3877], ["Ga", 0.8333, 0.1667, 0.3877], ["N", 0.1667, 0.6667, 0.3736], ["N", 0.3333, 1.0, 0.3736], ["N", 0.1667, 0.1667, 0.3736], ["N", 0.3333, 0.5, 0.3736], ["N", 0.5, 0.8333, 0.3736], ["N", 0.5, 0.3333, 0.3736], ["N", 0.6667, 0.6667, 0.3736], ["N", 0.8333, 1.0, 0.3736], ["N", 0.6667, 0.1667, 0.3736], ["N", 0.8333, 0.5, 0.3736], ["N", 0.0, 0.8333, 0.3736], ["N", 1.0, 0.3333, 0.3736], ["H", 0.3333, 1.0, 0.3513], ["H", 0.1667, 0.1667, 0.3513], ["H", 0.3333, 0.5, 0.3513], ["H", 0.5, 0.8333, 0.3513], ["H", 0.6667, 0.6667, 0.3513], ["H", 0.6667, 0.1667, 0.3513], ["H", 0.8333, 0.5, 0.3513], ["H", 0.0, 0.8333, 0.3513], ["H", 1.0, 0.3333, 0.3513], ["Ga", 0.9967, 0.4974, 0.0007], ["Ga", 0.1727, 0.8307, 0.0005], ["Ga", 0.9951, 0.9912, 0.9976], ["Ga", 0.1563, 0.3191, 0.9984], ["Ga", 0.3276, 0.6581, 0.0014], ["Ga", 0.3165, 0.1462, 0.9988], ["Ga", 0.4978, 0.4943, 0.0001], ["Ga", 0.6653, 0.8299, 0.0051], ["Ga", 0.4998, 0.0002, 0.9994], ["Ga", 0.6642, 0.3307, 0.9992], ["Ga", 0.834, 0.6633, 0.9995], ["Ga", 0.83, 0.1631, 0.9984], ["N", 0.1641, 0.6585, 0.0159], ["N", 0.3357, 0.9957, 0.0153], ["N", 0.1594, 0.1565, 0.0143], ["N", 0.3285, 0.4896, 0.0127], ["N", 0.4942, 0.829, 0.0137], ["N", 0.4895, 0.3217, 0.012], ["N", 0.6647, 0.6586, 0.0155], ["N", 0.832, 0.9989, 0.0152], ["N", 0.666, 0.1658, 0.0138], ["N", 0.8311, 0.4975, 0.0144], ["N", 0.0018, 0.8287, 0.0129], ["N", 0.9973, 0.3311, 0.0137], ["Ga", 0.1659, 0.6656, 0.0576], ["Ga", 0.334, 0.9999, 0.0572], ["Ga", 0.1656, 0.1651, 0.0565], ["Ga", 0.3322, 0.4976, 0.0563], ["Ga", 0.4984, 0.8336, 0.057], ["Ga", 0.4981, 0.3308, 0.0558], ["Ga", 0.6669, 0.6648, 0.0576], ["Ga", 0.8349, 0.0018, 0.0571], ["Ga", 0.6673, 0.1669, 0.0564], ["Ga", 0.8334, 0.5001, 0.0569], ["Ga", 0.0003, 0.8333, 0.0561], ["Ga", 0.9998, 0.3331, 0.0563], ["N", 0.0, 0.5, 0.071], ["N", 0.1667, 0.8333, 0.071], ["N", 0.0, 0.0, 0.071], ["N", 0.1667, 0.3333, 0.071], ["N", 0.3333, 0.6667, 0.071], ["N", 0.3333, 0.1667, 0.071], ["N", 0.5, 0.5, 0.071], ["N", 0.6667, 0.8333, 0.071], ["N", 0.5, 0.0, 0.071], ["N", 0.6667, 0.3333, 0.071], ["N", 0.8333, 0.6667, 0.071], ["N", 0.8333, 0.1667, 0.071], ["Ga", 0.0, 0.5, 0.114], ["Ga", 0.1667, 0.8333, 0.114], ["Ga", 0.0, 0.0, 0.114], ["Ga", 0.1667, 0.3333, 0.114], ["Ga", 0.3333, 0.6667, 0.114], ["Ga", 0.3333, 0.1667, 0.114], ["Ga", 0.5, 0.5, 0.114], ["Ga", 0.6667, 0.8333, 0.114], ["Ga", 0.5, 0.0, 0.114], ["Ga", 0.6667, 0.3333, 0.114], ["Ga", 0.8333, 0.6667, 0.114], ["Ga", 0.8333, 0.1667, 0.114], ["N", 0.1667, 0.6667, 0.128], ["N", 0.3333, 1.0, 0.128], ["N", 0.1667, 0.1667, 0.128], ["N", 0.3333, 0.5, 0.128], ["N", 0.5, 0.8333, 0.128], ["N", 0.5, 0.3333, 0.128], ["N", 0.6667, 0.6667, 0.128], ["N", 0.8333, 1.0, 0.128], ["N", 0.6667, 0.1667, 0.128], ["N", 0.8333, 0.5, 0.128], ["N", 0.0, 0.8333, 0.128], ["N", 1.0, 0.3333, 0.128], ["Ga", 0.1667, 0.6667, 0.171], ["Ga", 0.3333, 1.0, 0.171], ["Ga", 0.1667, 0.1667, 0.171], ["Ga", 0.3333, 0.5, 0.171], ["Ga", 0.5, 0.8333, 0.171], ["Ga", 0.5, 0.3333, 0.171], ["Ga", 0.6667, 0.6667, 0.171], ["Ga", 0.8333, 1.0, 0.171], ["Ga", 0.6667, 0.1667, 0.171], ["Ga", 0.8333, 0.5, 0.171], ["Ga", 0.0, 0.8333, 0.171], ["Ga", 1.0, 0.3333, 0.171], ["N", 0.0, 0.5, 0.185], ["N", 0.1667, 0.8333, 0.185], ["N", 0.0, 0.0, 0.185], ["N", 0.1667, 0.3333, 0.185], ["N", 0.3333, 0.6667, 0.185], ["N", 0.3333, 0.1667, 0.185], ["N", 0.5, 0.5, 0.185], ["N", 0.6667, 0.8333, 0.185], ["N", 0.5, 0.0, 0.185], ["N", 0.6667, 0.3333, 0.185], ["N", 0.8333, 0.6667, 0.185], ["N", 0.8333, 0.1667, 0.185], ["Ga", 0.0, 0.5, 0.2279], ["Ga", 0.1667, 0.8333, 0.2279], ["Ga", 0.0, 0.0, 0.2279], ["Ga", 0.1667, 0.3333, 0.2279], ["Ga", 0.3333, 0.6667, 0.2279], ["Ga", 0.3333, 0.1667, 0.2279], ["Ga", 0.5, 0.5, 0.2279], ["Ga", 0.6667, 0.8333, 0.2279], ["Ga", 0.5, 0.0, 0.2279], ["Ga", 0.6667, 0.3333, 0.2279], ["Ga", 0.8333, 0.6667, 0.2279], ["Ga", 0.8333, 0.1667, 0.2279], ["N", 0.1667, 0.6667, 0.242], ["N", 0.3333, 1.0, 0.242], ["N", 0.1667, 0.1667, 0.242], ["N", 0.3333, 0.5, 0.242], ["N", 0.5, 0.8333, 0.242], ["N", 0.5, 0.3333, 0.242], ["N", 0.6667, 0.6667, 0.242], ["N", 0.8333, 1.0, 0.242], ["N", 0.6667, 0.1667, 0.242], ["N", 0.8333, 0.5, 0.242], ["N", 0.0, 0.8333, 0.242], ["N", 1.0, 0.3333, 0.242], ["H", 0.3333, 1.0, 0.2644], ["H", 0.1667, 0.1667, 0.2644], ["H", 0.3333, 0.5, 0.2644], ["H", 0.5, 0.8333, 0.2644], ["H", 0.6667, 0.6667, 0.2644], ["H", 0.6667, 0.1667, 0.2644], ["H", 0.8333, 0.5, 0.2644], ["H", 0.0, 0.8333, 0.2644], ["H", 1.0, 0.3333, 0.2644], ["Si", 0.048, 0.1975, 0.8801], ["Si", 0.4627, 0.8102, 0.7756], ["Hf", 0.0446, 0.4431, 0.8069], ["O", 0.6754, 0.5036, 0.911], ["O", 0.2446, 0.1256, 0.9127], ["Hf", 0.585, 0.577, 0.7415], ["Si", 0.3368, 0.152, 0.7945], ["O", 0.8612, 0.3894, 0.9022], ["Hf", 0.6071, 0.1744, 0.6852], ["N", 0.1416, 0.6523, 0.9122], ["O", 0.8298, 0.6972, 0.6592], ["O", 0.0234, 0.8903, 0.7222], ["O", 0.9107, 0.1649, 0.8603], ["N", 0.3434, 0.1105, 0.7576], ["Si", 0.8786, 0.6961, 0.8491], ["O", 0.0208, 0.5378, 0.9597], ["O", 0.7254, 0.8646, 0.6563], ["N", 0.1702, 0.5248, 0.7087], ["O", 0.3873, 0.5425, 0.7499], ["O", 0.2201, 0.4616, 0.8205], ["O", 0.5236, 0.0454, 0.9597], ["Si", 0.7961, 0.8146, 0.9468], ["O", 0.8616, 0.6631, 0.8134], ["O", 0.6082, 0.838, 0.7589], ["O", 0.6357, 0.3043, 0.6544], ["O", 0.4578, 0.9519, 0.7792], ["O", 0.8661, 0.2283, 0.7437], ["O", 0.2939, 0.7262, 0.8615], ["O", 0.5923, 0.1102, 0.9068], ["O", 0.0446, 0.7805, 0.7702], ["O", 0.0362, 0.4535, 0.8537], ["Si", 0.0607, 0.0367, 0.7037], ["Si", 0.1794, 0.5239, 0.6722], ["O", 0.0397, 0.518, 0.6577], ["Si", 0.2606, 0.5692, 0.7412], ["O", 0.3605, 0.3102, 0.794], ["Si", 0.2885, 0.1481, 0.8778], ["Si", 0.9765, 0.6515, 0.7935], ["O", 0.5504, 0.5835, 0.6532], ["Hf", 0.1896, 0.8068, 0.8775], ["O", 0.4782, 0.3768, 0.7295], ["Si", 0.1835, 0.6527, 0.9475], ["O", 0.4302, 0.5686, 0.8975], ["O", 0.651, 0.7001, 0.7039], ["O", 0.4523, 0.7176, 0.8028], ["Hf", 0.645, 0.1703, 0.8147], ["N", 0.1259, 0.4815, 0.7639], ["Hf", 0.5516, 0.5069, 0.8775], ["N", 0.607, 0.0564, 0.7254], ["N", 0.1379, 0.131, 0.8612], ["O", 0.4798, 0.8414, 0.9211], ["Hf", 0.9785, 0.4576, 0.7354], ["O", 0.4437, 0.5308, 0.8439], ["O", 0.4299, 0.1456, 0.7041], ["Hf", 0.738, 0.2471, 0.9332], ["Hf", 0.946, 0.621, 0.92], ["Hf", 0.505, 0.6896, 0.933], ["N", 0.9021, 0.0336, 0.7024], ["Hf", 0.7252, 0.8388, 0.8009], ["O", 0.2231, 0.7963, 0.9645], ["Si", 0.9696, 0.1361, 0.9461], ["O", 0.6556, 0.8007, 0.9654], ["O", 0.9087, 0.5055, 0.7738], ["N", 0.9106, 0.9736, 0.8235], ["O", 0.341, 0.7431, 0.7489], ["O", 0.1621, 0.3581, 0.8862], ["Hf", 0.7821, 0.0104, 0.7401], ["Si", 0.0698, 0.0045, 0.8349], ["Si", 0.6863, 0.6999, 0.6702], ["O", 0.2224, 0.0332, 0.9654], ["O", 0.8604, 0.9399, 0.767], ["Si", 0.7085, 0.215, 0.7423], ["O", 0.7063, 0.7676, 0.9164], ["Si", 0.6642, 0.5033, 0.9466], ["N", 0.9296, 0.6094, 0.8724], ["O", 0.0904, 0.982, 0.6729], ["O", 0.6715, 0.2432, 0.7741], ["Si", 0.3621, 0.2124, 0.7281], ["O", 0.7424, 0.3286, 0.7155], ["N", 0.9343, 0.9699, 0.9573], ["O", 0.0896, 0.6455, 0.8136], ["O", 0.7669, 0.3363, 0.8436], ["O", 0.1154, 0.256, 0.9606], ["N", 0.8394, 0.171, 0.9568], ["O", 0.7237, 0.6677, 0.8562], ["O", 0.7643, 0.1236, 0.6602], ["Si", 0.863, 0.0982, 0.8276], ["O", 0.9871, 0.646, 0.7186], ["Si", 0.9518, 0.7435, 0.741], ["O", 0.4608, 0.1533, 0.8142], ["Hf", 0.3911, 0.9684, 0.7386], ["O", 0.029, 0.849, 0.8505], ["N", 0.8146, 0.6662, 0.9565], ["Si", 0.2018, 0.9851, 0.9316], ["O", 0.9129, 0.2372, 0.8065], ["O", 0.3101, 0.6212, 0.9588], ["N", 0.6901, 0.003, 0.8161], ["O", 0.3184, 0.9437, 0.918], ["O", 0.9728, 0.1057, 0.6459], ["Hf", 0.4048, 0.5033, 0.8019], ["Si", 0.3251, 0.8401, 0.6688], ["O", 0.4759, 0.9771, 0.6575], ["Si", 0.8427, 0.0341, 0.6686], ["N", 0.1882, 0.8189, 0.6492], ["Hf", 0.2642, 0.5332, 0.864], ["O", 0.2019, 0.1715, 0.716], ["O", 0.1845, 0.0419, 0.8087], ["O", 0.7903, 0.6595, 0.7454], ["O", 0.6064, 0.6157, 0.7855], ["N", 0.2701, 0.851, 0.7022], ["O", 0.3239, 0.6849, 0.659], ["O", 0.0608, 0.8432, 0.9178], ["N", 0.6835, 0.3681, 0.9582], ["O", 0.5253, 0.5115, 0.9579], ["Hf", 0.0743, 0.7959, 0.6843], ["O", 0.2944, 0.012, 0.8661], ["Si", 0.4776, 0.9833, 0.9267], ["Si", 0.8921, 0.436, 0.8671], ["O", 0.9743, 0.1279, 0.9108], ["O", 0.2033, 0.4068, 0.6563], ["O", 0.4296, 0.3004, 0.8741]]}, "definitions": "The barrier for holes is the channel's valence edge less the insulator's, and that for electrons is the insulator's conduction edge less the channel's. By our own rule, the glass's valence edge passes over one filled level for every 20 anions, which in oxides usually puts it 0.2 to 0.7 eV under the highest, and with nitrogen can put it further. Its conduction edge passes over up to as many empty levels that are spread over fewer than ten atoms.", "run_times": ["r²SCAN and HSE06 on the channel's crystal (4 atoms): 11 s on 16 vCPUs (Intel Xeon).", "melt, quench and vibrations of the glass with PET-MAD, 6 runs (113 atoms): 1,573 to 2,464 s each on 4 vCPUs (AMD EPYC, Intel Xeon).", "r²SCAN relaxation of the glass in the DFT code, 6 runs (113 atoms): 252 to 396 s each on 16 vCPUs (AMD EPYC).", "levels of the glass in the DFT code, once with HSE06 and twice with dielectric-dependent PBE0, 6 runs (113 atoms): 564 to 727 s each on 16 vCPUs (AMD EPYC, Intel Xeon).", "melt and quench of the insulator on the channel with PET-MAD, 10 runs (289 atoms): 620 to 1,483 s each on 16 vCPUs (AMD EPYC, Intel Xeon).", "r²SCAN relaxation of the stack in the DFT code, 10 runs (379 atoms): 554 to 1,099 s each on 16 vCPUs (AMD EPYC, Intel Xeon)."]}